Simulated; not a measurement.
{"material": "amorphous Ni₄₁Cu₂₄Al₂₃P₁₂", "nominal_atomic_percent": {"Al": 23.0, "Cu": 24.0, "Ni": 41.0, "P": 12.0}, "how_its_cells_were_made": "The learned potential PET-MAD-S 1.6 cooled 6 melts of about 100 atoms (starting temperature 1500 to 1900 K) at 17 to 21 K/ps, with its pressure corrected to DFT's, to 45% of their starting temperature, and then to 300 K in a few ps. VASP, in r²SCAN at one k-point, without spin, then relaxed each glass's atoms and volume at 0 K. So fast a quench leaves more disorder than a real glass has, and the composition may really crystallise or unmix.", "cell": "Number 4 of 6. One cell's values scatter about the glass's.", "atoms_in_the_cell": {"Al": 23, "Cu": 25, "Ni": 42, "P": 12}, "structure": {"method": "A learned potential's quench, relaxed in r²SCAN by VASP.", "cubic_cell_side_angstrom": 10.672, "positions_angstrom": {"Al": [[1.17, 3.41, 6.1], [7.03, 5.75, 10.51], [5.47, 7.87, 0.35], [3.25, 3.91, 9.37], [3.55, 10.15, 0.54], [4.16, 7.3, 8.24], [1.18, 0.35, 9.07], [7.08, 10.43, 0.41], [5.81, 5.04, 8.05], [9.6, 5.38, 1.94], [0.21, 0.98, 0.94], [5.93, 5.72, 4.18], [8.41, 1.56, 3.03], [10.34, 5.79, 9.68], [4.31, 1.37, 9.6], [0.31, 9.29, 2.8], [7.67, 9.81, 8.56], [5.98, 0.84, 7.4], [9.31, 1.55, 8.85], [10.01, 0.06, 5.36], [5.79, 4.24, 1.9], [1.9, 2.69, 2.35], [3.66, 7.23, 4.03]], "Cu": [[2.1, 5.44, 2.87], [5.93, 2.18, 3.69], [6.2, 8.37, 4.48], [7.71, 4.92, 6.02], [6.11, 6.9, 6.38], [10.06, 5.33, 5.37], [4.06, 5.59, 6.06], [1.17, 4.4, 0.51], [3.81, 0.61, 6.41], [3.31, 9.81, 8.34], [8.61, 9.29, 4.03], [4.02, 4.08, 3.68], [7.89, 4.14, 3.6], [4.2, 9.84, 4.57], [0.29, 6.93, 3.55], [4.71, 2.86, 7.71], [9.97, 9.9, 7.64], [6.34, 1.9, 1.28], [9.58, 3.62, 7.34], [5.54, 9.22, 6.92], [3.52, 4.17, 1.13], [1.08, 8.47, 8.83], [8.28, 6.83, 4.36], [6.64, 0.07, 5.19], [6.62, 7.46, 8.72]], "Ni": [[7.21, 6.27, 2.16], [7.82, 8.23, 0.04], [7.92, 3.87, 1.12], [5.42, 9.76, 9.47], [9.16, 7.78, 8.69], [9.03, 10.23, 1.82], [0.26, 6.43, 7.45], [2.58, 8.19, 2.07], [6.8, 1.41, 9.45], [0.18, 1.54, 7.11], [3.92, 1.81, 1.32], [1.15, 9.49, 0.44], [8.31, 5.4, 8.44], [9.27, 7.72, 2.02], [3.23, 8.11, 10.22], [10.08, 3.04, 2.06], [2.48, 1.95, 7.93], [7.96, 8.84, 6.39], [2.02, 2.18, 10.52], [8.64, 1.63, 0.5], [3.43, 1.61, 4.0], [3.58, 8.15, 6.18], [1.78, 6.24, 5.38], [4.58, 6.29, 2.1], [4.57, 5.85, 10.11], [1.01, 3.85, 8.55], [1.56, 10.2, 6.64], [6.71, 10.5, 2.81], [2.24, 0.11, 2.42], [1.85, 8.78, 4.51], [0.7, 6.81, 1.0], [4.9, 8.83, 2.41], [0.16, 1.1, 3.4], [5.62, 3.76, 5.62], [9.64, 2.72, 4.97], [7.14, 3.07, 7.61], [2.05, 6.12, 9.38], [8.32, 0.97, 6.78], [10.24, 8.16, 5.59], [9.57, 10.15, 10.08], [5.58, 3.53, 10.16], [9.88, 3.5, 10.19]], "P": [[0.35, 4.11, 3.74], [1.82, 0.33, 4.63], [3.53, 2.88, 5.73], [7.45, 2.5, 5.45], [2.82, 6.38, 0.79], [2.16, 5.3, 7.36], [1.48, 8.06, 6.6], [7.26, 8.5, 2.23], [7.8, 3.45, 9.65], [4.66, 0.37, 2.66], [8.77, 6.85, 6.71], [10.07, 8.16, 0.0]]}}, "density": {"method": "The volume that VASP's r²SCAN gave after the learned potential's quench.", "known_error": "Against 31 measured amorphous metals it was 3% high on average, and its root-mean-square error in a change was 9%.", "g_per_cm3": 6.89}, "resistivity": {"method": "Calculated by the Kubo–Greenwood formula, in r²SCAN without spin, by our plane-wave PAW DFT code, at 500 eV on a shifted 3×3×3 mesh. The formula's delta function is broadened to a half-width of 0.1 eV at 1/e of its height. The conductivity is averaged over the axes. The structure is VASP's relaxed one, with no thermal motion, so the temperature enters only by the Fermi function. Spin–orbit coupling, localisation beyond the cell, and a real sample's impurities, voids and surfaces are left out.", "known_error": "It narrowly missed our bar on 93 measured amorphous metals with under 40% of Mn, Fe and Co. It was about 10% low on average, and the root-mean-square error of the logarithm was 26% (32% among films), against 53% for one constant. By a split made afterwards, the 71 that are based on transition metals give 21% against 28%, with 83% of clearly different pairs in the right order, where our bar is 85%. All ten that measure over 300 µΩ cm came out at 0.4 to 0.7 of that. Only one of the 93 held nitrogen, and none was a boride or phosphide of an early transition metal.", "at_300_k_microohm_cm": 138.0, "at_other_broadenings_microohm_cm": {"0.05 eV": 160.0, "0.2 eV": 133.0, "0.4 eV": 139.0}, "notes_on_the_results": {"cautions": ["Among the checked alloys that were calculated at 100 to 200 µΩ cm, one constant did as well as this method (22%), so a small difference from another such alloy may not be real."]}}, "density_of_states": {"method": "Our sums over the same levels, in r²SCAN without spin, by our plane-wave PAW DFT code, each broadened by exp(−x²/s²) with s = 0.15 eV, and counting both spins.", "known_error": "It wasn't checked against measurements. A measured Sommerfeld coefficient is larger than the bare one, by the electrons' coupling to vibrations and spins.", "at_the_fermi_level_per_ev_and_atom": 0.36}, "run_times": ["r²SCAN ground state and Kubo–Greenwood sums in our DFT code (102 atoms): 215 s on 16 vCPUs (AMD EPYC)."]}